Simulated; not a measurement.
{"formula": "Sc3Ag2Zn7", "space_group": "R-3m", "property": "plasma frequency and Fermi velocity", "method": {"name": "r²SCAN", "program": "The DFT code and BoltzTraP2 26.3.1", "known_error": "In our tests on 28 metals, its plasma frequencies missed the measured ones by 13% in the median and were mostly too high, most of all in the magnets Fe and FeSn, at 1.7 and 2.6 times the measured."}, "notes": ["BoltzTraP2 interpolated the bands from 2128 irreducible k-points. The sums over the Fermi surface are at 300 K, without spin–orbit coupling. The plasma frequency is Drude's, unscreened. All electrons are taken to have one mean free path λ, which isn't calculated. Correlations that make electrons heavier are left out."], "values": {"plasma_frequency_eV": 4.64, "rms_fermi_velocity_1e5_m_per_s": 4.7, "resistivity_times_mean_free_path_1e-16_ohm_m2": 11.6, "lowest_plasma_frequency_eV": 4.37, "highest_plasma_frequency_eV": 4.76, "resistivity_times_mean_free_path_along_best_axis_1e-16_ohm_m2": 10.7, "resistivity_times_mean_free_path_along_worst_axis_1e-16_ohm_m2": 13.7}, "structure": {"cell": {"a": 5.223, "c": 25.497}, "sites": [["Sc", "3a", 0, 0, 0], ["Sc", "6c", 0, 0, 0.143], ["Ag", "6c", 0, 0, 0.3348], ["Zn", "3b", 0, 0, 0.5], ["Zn", "18h", 0.1631, 0.8369, 0.2468]], "relaxed_in": "r²SCAN", "starting_structure": "a calculated one from the Alexandria database"}, "ground_state": {"method": "r²SCAN", "program": "dft", "energy_above_hull_meV_per_atom": 40, "magnetic_order": "none"}, "notes_on_the_results": {"notes": ["The plasma frequency is 4.76 eV in the ab plane and 4.37 along c, with a root mean square of 4.64. On their own k-mesh, these sums have 0.62 states per eV and atom at the Fermi level.", "The resistivity times λ is 10.7 × 10⁻¹⁶ Ω m² in the ab plane and 13.7 along c, with a harmonic mean of 11.6."]}, "run_times": {"this_property": ["r²SCAN single point with band energies (12 atoms, 256 k-points, bands at 48 k-points): 20 s on 4 vCPUs (AMD EPYC).", "r²SCAN single point with band energies, 9 runs (12 atoms, 256 k-points): from 10 s (bands at 132 k-points) to 31 s (bands at 1,064 k-points) on 16 vCPUs (AMD EPYC), summing to 3.2 min.", "BoltzTraP2, band interpolation and Boltzmann transport, 5 runs (12 atoms, 8 bands): from 4 s (48 irreducible k-points) to 46 s (2,128 irreducible k-points) on 4 vCPUs (AMD EPYC), summing to 76 s.", "Together these used 58 vCPU-minutes."]}}